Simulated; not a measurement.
{"formula": "Pd9Al2Te", "space_group": "P4/mmm", "property": "orbital make-up of the electronic states", "method": {"name": "r²SCAN, with Löwdin's projections of the states", "program": "our DFT code", "known_error": "In our tests on 61 crystals, our DFT code and VASP agreed within 0.05 eV on a centre and 1 point on a share nine times in ten, but another choice of orbitals often changes a share by 10 to 60% of itself, and typically moves a centre by 0.1 eV, or by 0.3 for an early metal's d and 0.7 for a metal's p."}, "notes": ["Our DFT code projects the states on free atoms' orbitals, made orthogonal by Löwdin's method, and our own script averages over energy, so counts and shares are approximate.", "A shell's centre is the mean energy of the middle 80% of its filled states, over all its element's atoms, and its marks are the means around their 10% and 90% points. Its count includes its share of the bonds, so a formally empty shell has one too.", "Energies are from the Fermi level, and states are counted down to −12 eV, or −17 for Al 3p, Te 5s and Te 5p. A shell may have gaps between its marks, so its centre is a mean and needn't be a level. Weight in a distant band can pull a mark far out, and the centre too.", "Densities of states are of both spins, and are converged to about 5%, except beside narrow peaks and in dips. Those at the Fermi level are averaged over about 0.1 eV, so beside a steep edge they take in its tail.", "The rest of the states lies in shells that aren't named, such as most elements' outer s, or in no orbital, as between the atoms. Most metals' empty p shells aren't projected on, so their neighbours' counts and shares take in part of that weight.", "These states are calculated without spin–orbit coupling, which would split Te 5p."], "values": {"filled_shells": {"Pd 4d": {"electrons_per_atom": 9.3, "centre_eV": -2.8, "lower_mark_eV": -4.8, "upper_mark_eV": -0.9}, "Al 3p": {"electrons_per_atom": 1.9, "centre_eV": -3.9, "lower_mark_eV": -5.9, "upper_mark_eV": -1.4}, "Te 5s": {"electrons_per_atom": 1.8, "centre_eV": -12.4, "lower_mark_eV": -13.7, "upper_mark_eV": -2.9}, "Te 5p": {"electrons_per_atom": 3.8, "centre_eV": -5.46, "lower_mark_eV": -7.1, "upper_mark_eV": -1.5}}, "states_at_the_fermi_level_per_eV_per_atom": 0.65, "mean_states_per_eV_per_atom_in_ranges_from_the_fermi_level": {"−1.5 to 0 eV": 1.1, "−0.3 to 0 eV": 0.89, "0 to 0.3 eV": 0.36, "0 to 1.5 eV": 0.33}, "shares_at_the_fermi_level_percent": {"Pd 4d": 79, "Te 5p": 8, "Al 3p": 2, "Te 5s": 1, "the rest": 9}, "states_at_the_fermi_level_per_eV_per_atom_of_its_element": {"Pd 4d": 0.69, "Al 3p": 0.087, "Te 5s": 0.045, "Te 5p": 0.67}}, "structure": {"cell": {"a": 3.941, "c": 11.757}, "sites": [["Pd", "1a", 0, 0, 0], ["Pd", "2e", 0, 0.5, 0.5], ["Pd", "2g", 0, 0, 0.3381], ["Pd", "4i", 0, 0.5, 0.1784], ["Al", "2h", 0.5, 0.5, 0.3433], ["Te", "1c", 0.5, 0.5, 0]], "relaxed_in": "r²SCAN", "starting_structure": "a calculated one from the Alexandria database"}, "ground_state": {"method": "r²SCAN", "program": "our DFT code", "energy_above_hull_meV_per_atom": 57, "magnetic_order": "none"}, "notes_on_the_results": {"notes": ["Within 1.5 eV of the Fermi level the density of states, per eV and atom and averaged over about 0.1 eV, is highest (1.96) at the lower end of that range. Within 1.5 eV of the Fermi level it is lowest (0.27) at +0.25 eV."]}, "run_times": {"this_property": ["Our DFT code, r²SCAN single point with density of states (12 atoms, 243 k-points, 1,734-point k-mesh for the density of states): 40 s on 16 vCPUs (Intel Xeon)."]}}